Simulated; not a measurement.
{"material": "amorphous Hf₈₈Sr₁₂ oxynitride with 21% N", "family": "amorphous high-κ oxides", "design": {"base": "Hf", "second": "Sr", "second_percent": 12, "third": null, "third_percent": 0, "fourth": null, "fourth_percent": 0, "nitrogen": 21}, "nominal_atomic_percent": {"Hf": 32.58, "N": 13.23, "O": 49.76, "Sr": 4.44}, "method": "One cell of this glass, which learned potentials quenched from the melt and DFT then relaxed. One cell's values scatter about the glass's. Springs kept the hot anions from pairing. So fast a quench leaves more disorder than a real glass has, and the composition may really crystallise or unmix. VASP then calculated the cells in r²SCAN+rVV10 at one k-point, without spin. A cell counts as relaxed if no force is over 0.15 eV/Å. A learned potential proposes how the ions follow a strain or a field, and directions in which it slides are pinned. That can leave one cell's modulus a fifth too high. The moduli are Voigt's averages, an upper bound. Neighbours are counted within 1.32 times the cation's usual distance to its three nearest anions, and their means are over the cations. The mean bond length averages each kind of bond's median. The formation energy is from the elements' crystals and molecules, whose runs had their own cutoff and k-meshes, with no correction. The electrons' responses are plain r²SCAN's. The spectrum is of independent electrons on a finer mesh, with the empty bands raised by HSE06's shift. Tauc's line is fitted where α is 30,000 to 200,000 per cm, and no gap is given where it ends well below the cells' lowest transitions. The index is at 633 nm, from ε∞ in a finite field, with that spectrum's dispersion.", "check_against_measurements": {"summary": "Against measurements on dense films and bulk glasses of oxides and oxynitrides, this method's mean error, and its root-mean-square error in a change, were: density 1% low and 5% (45 cases); Young's modulus 18% low and 21% (29 cases); index 1% high and 3% (34 cases); dielectric constant κ 3% low and 37% (76 cases); Tauc gap 13% low and 23% (31 cases, and 1 with no value). Over amorphous materials of all sorts, they were 1% high and 2% for 50 bond lengths, and 1% high and 13% for 53 coordination numbers. No formation energy or thermal conductivity was compared.", "properties": {"density": {"bar": "met", "least_change_taken_as_resolved": "12%"}, "Young's modulus": {"bar": "missed, with an error in a change of 21% (23% among films), against a bar of 11% and 64% for predicting no change", "least_change_taken_as_resolved": "26%"}, "refractive index": {"bar": "missed, with an error in a change of 4.1% among films, against a bar of 3.5% and 19% for predicting no change", "least_change_taken_as_resolved": "7%"}, "dielectric constant κ": {"bar": "missed, with an error in a change of 37% (45% among films), against a bar of 15% and 90% for predicting no change", "least_change_taken_as_resolved": "57%"}, "Tauc gap": {"bar": "missed, with an error in a change of 23%, against a bar of 9% and 39% for predicting no change", "least_change_taken_as_resolved": "26%"}, "mean bond length": {"bar": "missed, with an error in a change of 2.7% among films, against a bar of 2% and 22% for predicting no change", "least_change_taken_as_resolved": "4%"}, "mean coordination number": {"bar": "missed, with an error in a change of 13% (15% among films), against a bar of 10% and 69% for predicting no change", "least_change_taken_as_resolved": "17%"}}}, "atoms_in_the_cell": {"Hf": 34, "N": 14, "O": 51, "Sr": 4}, "density_g_per_cm3": 9.393, "youngs_modulus_gpa": 135.652, "mean_coordination": 6.289, "mean_bond_length_angstrom": 2.188, "formation_energy_ev_per_atom": -3.242, "bulk_modulus_gpa": 115.43, "shear_modulus_gpa": 52.008, "failures": [], "structure_from_the_learned_potential": {"cubic_cell_side_angstrom": 10.984, "positions_angstrom": {"Hf": [[8.763, 5.275, 5.284], [7.677, 2.093, 6.734], [4.97, 9.808, 9.803], [3.183, 5.991, 2.834], [1.27, 10.271, 5.422], [0.596, 9.203, 2.716], [5.757, 4.017, 9.087], [4.085, 6.874, 10.912], [1.854, 2.621, 9.282], [7.175, 6.614, 10.657], [6.431, 6.682, 7.325], [2.285, 10.345, 0.403], [0.913, 5.619, 10.613], [6.124, 6.847, 3.413], [4.171, 1.558, 7.28], [2.925, 5.157, 7.67], [0.349, 4.051, 2.53], [10.731, 1.636, 0.33], [6.129, 1.032, 4.056], [10.791, 10.828, 8.205], [7.45, 1.424, 9.752], [10.296, 6.99, 7.721], [10.019, 3.628, 8.271], [2.857, 1.387, 3.153], [4.922, 4.432, 5.333], [7.932, 9.454, 8.793], [1.306, 2.512, 6.092], [1.324, 6.814, 5.129], [2.171, 8.258, 8.612], [3.984, 9.107, 3.284], [4.839, 9.387, 6.441], [9.107, 6.527, 2.173], [10.519, 8.917, 10.837], [9.689, 1.501, 4.07]], "N": [[5.014, 5.104, 7.4], [1.118, 3.865, 7.668], [4.978, 5.133, 3.369], [4.462, 7.513, 2.025], [9.138, 3.484, 6.323], [6.821, 10.528, 10.138], [0.571, 3.637, 10.798], [2.657, 6.221, 9.434], [4.731, 1.927, 2.98], [6.672, 8.808, 7.263], [5.717, 7.867, 10.013], [3.712, 3.326, 9.044], [2.456, 10.4, 2.547], [0.283, 8.599, 4.723]], "O": [[1.351, 6.908, 7.214], [5.199, 0.427, 5.85], [0.225, 2.903, 4.428], [5.969, 2.108, 8.038], [4.203, 10.903, 0.262], [9.723, 9.032, 7.618], [9.603, 10.4, 9.859], [9.36, 4.759, 3.36], [10.542, 6.026, 5.804], [8.451, 6.686, 6.869], [5.297, 8.09, 4.749], [8.741, 1.642, 0.193], [2.685, 5.496, 0.987], [3.898, 8.041, 7.57], [0.09, 10.707, 1.071], [8.669, 7.973, 10.117], [8.198, 0.741, 5.328], [10.954, 0.831, 6.304], [3.407, 3.124, 6.085], [9.752, 8.513, 1.818], [7.886, 1.232, 2.947], [8.237, 7.02, 3.981], [3.13, 5.757, 5.567], [5.771, 10.183, 3.23], [3.17, 9.532, 5.185], [8.088, 3.117, 8.697], [6.637, 5.692, 5.419], [10.75, 10.907, 3.758], [7.214, 7.408, 1.695], [6.304, 2.851, 5.349], [3.224, 8.736, 10.323], [8.314, 0.486, 7.978], [2.326, 1.065, 5.019], [1.345, 5.345, 3.702], [10.197, 2.373, 2.163], [10.942, 5.891, 1.427], [2.158, 1.312, 7.728], [7.152, 5.63, 8.878], [5.39, 5.256, 10.807], [1.881, 1.307, 10.889], [1.289, 9.645, 7.272], [6.186, 2.68, 10.683], [2.048, 2.979, 2.321], [10.713, 1.765, 9.07], [4.266, 10.644, 8.103], [8.337, 5.328, 0.788], [1.091, 9.967, 9.643], [2.29, 7.727, 3.461], [1.257, 8.462, 0.931], [10.14, 5.452, 9.003], [0.316, 7.528, 9.547]], "Sr": [[4.046, 3.208, 0.796], [8.655, 9.086, 5.376], [7.531, 10.05, 1.511], [7.617, 3.251, 1.656]]}}, "structure_relaxed_by_dft": {"cubic_cell_side_angstrom": 10.952, "positions_angstrom": {"Hf": [[8.793, 5.216, 5.197], [7.62, 2.07, 6.67], [5.007, 9.8, 9.823], [3.138, 5.862, 2.952], [1.277, 10.208, 5.384], [0.557, 9.112, 2.705], [5.741, 4.12, 8.975], [4.04, 6.907, 0.073], [1.811, 2.684, 9.298], [7.142, 6.633, 10.586], [6.346, 6.727, 6.999], [2.287, 10.315, 0.42], [0.912, 5.646, 10.556], [6.124, 6.731, 3.465], [4.092, 1.532, 7.313], [2.907, 5.165, 7.616], [0.371, 4.003, 2.353], [10.622, 1.508, 0.262], [6.149, 0.934, 4.043], [10.922, 10.867, 8.178], [7.355, 1.567, 9.707], [10.265, 7.012, 7.652], [9.926, 3.648, 8.178], [2.818, 1.416, 3.192], [4.916, 4.277, 5.239], [7.995, 9.607, 8.751], [1.283, 2.492, 6.074], [1.277, 6.768, 5.083], [2.216, 8.232, 8.593], [3.884, 9.055, 3.348], [4.868, 9.39, 6.5], [9.087, 6.458, 2.14], [10.493, 8.923, 10.797], [9.677, 1.48, 4.034]], "N": [[4.983, 5.088, 7.225], [1.096, 3.887, 7.631], [5.01, 4.979, 3.283], [4.459, 7.41, 2.247], [9.173, 3.373, 6.219], [6.839, 10.619, 10.113], [0.626, 3.649, 10.894], [2.678, 6.197, 9.416], [4.707, 1.819, 2.984], [6.645, 8.842, 7.442], [5.719, 8.056, 10.591], [3.685, 3.355, 8.947], [2.441, 10.354, 2.593], [0.217, 8.539, 4.742]], "O": [[1.406, 6.874, 7.168], [5.205, 0.417, 5.897], [0.323, 2.806, 4.344], [5.907, 2.107, 8.007], [4.202, 10.902, 0.295], [9.762, 9.1, 7.625], [9.708, 10.574, 9.897], [9.306, 4.645, 3.264], [10.535, 5.933, 5.846], [8.423, 6.739, 6.743], [5.525, 7.841, 5.102], [8.71, 1.972, 0.078], [2.641, 5.552, 1.042], [4.005, 7.946, 7.641], [0.12, 10.62, 1.101], [8.617, 8.096, 10.12], [8.161, 0.68, 5.291], [10.948, 0.788, 6.254], [3.361, 3.078, 6.057], [9.702, 8.46, 1.798], [7.857, 1.213, 2.904], [8.297, 6.954, 3.983], [3.111, 5.683, 5.302], [5.759, 9.971, 3.412], [3.186, 9.333, 5.24], [7.922, 3.295, 8.553], [6.707, 5.456, 5.296], [10.731, 10.832, 3.764], [7.185, 7.239, 1.764], [6.295, 2.746, 5.253], [3.23, 8.715, 10.309], [8.302, 0.602, 7.978], [2.407, 0.992, 5.09], [1.146, 5.375, 3.621], [10.269, 2.244, 2.123], [10.893, 5.907, 1.355], [2.05, 1.289, 7.79], [6.954, 5.862, 8.738], [5.346, 5.339, 10.707], [1.835, 1.293, 10.86], [1.354, 9.595, 7.234], [6.106, 2.808, 10.629], [2.199, 3.142, 2.417], [10.674, 1.87, 9.002], [4.152, 10.582, 8.106], [8.315, 5.323, 0.673], [1.146, 9.937, 9.616], [2.192, 7.693, 3.393], [1.261, 8.415, 0.897], [10.081, 5.471, 8.928], [0.321, 7.538, 9.475]], "Sr": [[4.034, 3.267, 0.787], [8.653, 9.071, 5.311], [7.268, 9.711, 1.431], [7.513, 3.299, 1.694]]}}, "run_times": ["melt and quench on the learned potential PET-MAD-S 1.6 (with VASP's single points, to correct its pressure), 6 runs (97 to 105 atoms): 8,205 to 9,566 s each on 4 vCPUs (AMD EPYC).", "r²SCAN+rVV10 relaxation in VASP, 6 runs (97 to 105 atoms): 488 to 1,349 s each on 16 vCPUs (AMD EPYC, Intel Xeon).", "r²SCAN response to a field in VASP, 4 runs (97 to 105 atoms): 1,703 to 2,790 s each on 16 vCPUs (AMD EPYC).", "r²SCAN+rVV10 force constants in VASP, 4 runs (97 to 105 atoms): 564 to 662 s each on 16 vCPUs (AMD EPYC).", "r²SCAN+rVV10 elastic constants in VASP, 6 runs (97 to 105 atoms): 1,114 to 4,476 s each on 16 vCPUs (AMD EPYC).", "HSE06 levels in VASP, 4 runs (97 to 105 atoms): 319 to 508 s each on 16 vCPUs (AMD EPYC).", "r²SCAN optical spectrum in VASP, 4 runs (97 to 105 atoms): 680 to 1,052 s each on 16 vCPUs (AMD EPYC)."]}